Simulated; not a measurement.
{"material": "amorphous SiO₂/largely crystalline HfO₂ with an oxide layer of 75% Lu and 25% Sc", "family": "dipole layers between amorphous silica and largely crystalline hafnia", "design": {"dopant": "Sc", "codopant": "Lu", "share": 75}, "added_cations_1e14_per_cm2": {"Lu": 5.44, "Sc": 1.81}, "method": "Learned potentials made this structure. NEP89 quenched the two films, and PET-MAD relaxed them, and then, with every mass set to 25 u, melted the middle of the stack at 5000 K, held it at 3200 K for 4.5 ps, cooled it to 1400 K in 9 ps and then to 100 K, and relaxed it. r²SCAN at 500 eV (PAW, Γ point, dipole correction) then relaxed it for up to 12 steps, towards 0.12 eV/Å. Atoms tagged 0 stayed where the potentials put them, and those tagged 2 moved as one body. The undoped stacks' and crystalline oxides' values were calculated beforehand in the DFT code, with the same PAW files. A threshold shift is the vacuum step of a blank, which is the same stack with a layer of HfO₂, less this stack's.", "check_against_measurements": "This method missed its check: for six elements, differences between mean shifts were 0.32 V off, where 0.25 was allowed and predicting no change gives 0.44. That supports a large change's direction, and not its size. The other quantities are unchecked. No measured shift was compared for Lu. Measured with Sc alone, in other stacks: −0.05 V for a whole film of its oxide, with fixed charge taken out (Adachi et al., ECS Transactions 11(4), 157, 2007).", "limits": "There is no silicon channel, gate metal or fixed charge, and the layer was put at the interface by hand. The potentials have no explicit long-range electrostatics. PET-MAD's energies favour large dipoles more than r²SCAN's do, so it probably exaggerates differences between layers. The slab's free faces can set its gap. The melt's height is fixed by an assumed volume for each oxide, which the added thickness mostly repeats.", "note": "This is one small glass. Its step scatters from glass to glass by 0.6 to 1.2 V, depending on the layer, so only the mean of many is a prediction. A state's shares are as the DFT code divides it among the atoms, and another division would give other shares.", "zero_of_the_shifts": "The blank only adds HfO₂ to HfO₂, which should shift nothing, yet its vacuum step lies 0.26 ± 0.05 V from that of the stack with no layer, for an unknown cause. So the zero of these shifts is unsure by about that much, and those from the blank were mostly more negative than the measured ones. This layer's mean shift is negative from the blank and positive from the stack with no layer, so the calculation doesn't show which way it moves a threshold.", "threshold_shift_of_all_cells_V": {"mean": -0.256, "standard_error": 0.078, "cells": 124, "mean_from_the_stack_with_no_layer": 0.012}, "r2SCAN": {"vacuum_step_hafnia_less_silica_eV": -0.838, "slab_gap_eV": 4.085, "highest_filled_state_shares": {"Si": 0.03, "O": 0.9, "Hf": 0.0, "Lu": 0.07, "Sc": 0.0}, "lowest_empty_state_shares": {"Si": 0.04, "O": 0.44, "Hf": 0.5, "Lu": 0.01, "Sc": 0.01}, "threshold_shift_V": -0.402, "largest_force_left_eV_per_angstrom": 0.108, "dopants": {"Lu": {"effective_coordination_number": 5.41, "oxygen_bond_angstrom": 2.212, "share_of_its_oxygens_on_Si": 0.74, "share_of_its_oxygens_on_Hf": 0.41}, "Sc": {"effective_coordination_number": 4.21, "oxygen_bond_angstrom": 2.051, "share_of_its_oxygens_on_Si": 0.75, "share_of_its_oxygens_on_Hf": 0.25}}, "Si_O_Si_bridges": 34, "oxygens_on_one_Si": 27, "O_O_bonds": 0}, "structure_from_the_learned_potentials": {"cell_angstrom": [10.5, 10.5, 29.0], "elements": "Si Si O O O O Si Si O Si Si Si O O Si O O O O O Si Si Si O Si Si O O Si Si O Si O O O O O Si Si O O O O O O O O O O O Si O Si O O O Si O O O Si O O O O O O O O Si Si O O O O O Hf Hf Hf O O O Hf O O O O O Hf O Hf O Hf O O O O Hf O O Hf O Hf Hf Hf O O Hf Hf O Hf O O O O O Hf O O O O O Hf Hf Hf O Hf O Hf O O O O O O Hf O O O O O Hf O Hf O O O O O Lu Lu O Sc O Lu Sc Lu Lu O O O O Lu O", "tags": "11101110100010000010101010011111000100001110011001001010010111100110010111211111121212222121212112221222111211222212111221212112221111222222112111111111111111111111", "positions_angstrom": [[2.249, 1.629, 11.334], [8.394, 0.711, 9.133], [1.702, 5.745, 9.667], [2.651, 1.291, 7.214], [3.783, 1.445, 11.772], [8.857, 8.722, 12.379], [5.291, 5.881, 16.951], [8.625, 1.405, 6.104], [7.82, 3.424, 11.305], [2.862, 2.906, 7.144], [1.826, 6.92, 8.497], [10.411, 3.842, 6.055], [5.432, 9.89, 14.428], [6.499, 3.457, 7.378], [7.624, 4.631, 7.422], [4.256, 3.054, 6.223], [7.015, 5.874, 6.598], [8.949, 10.359, 5.682], [4.953, 7.294, 17.667], [7.37, 8.236, 5.556], [1.388, 7.64, 16.284], [3.783, 0.12, 7.251], [4.405, 4.36, 9.445], [3.461, 9.398, 6.22], [7.419, 8.831, 11.729], [7.291, 8.768, 8.762], [8.755, 1.414, 7.748], [1.052, 7.536, 17.878], [1.383, 1.384, 14.284], [6.988, 4.458, 10.347], [2.3, 8.93, 16.022], [6.808, 9.462, 15.271], [2.096, 7.242, 5.351], [6.136, 8.044, 7.872], [7.091, 1.838, 5.618], [4.296, 6.33, 13.005], [9.135, 4.276, 6.967], [0.604, 6.722, 5.838], [6.324, 7.329, 6.409], [3.176, 3.6, 8.603], [1.302, 1.623, 12.678], [6.161, 8.075, 12.384], [5.721, 3.491, 9.859], [7.843, 4.937, 8.985], [9.776, 2.42, 5.473], [7.37, 8.136, 10.209], [1.653, 8.383, 9.225], [1.421, 3.504, 6.638], [3.222, 7.095, 7.674], [1.607, 5.183, 12.346], [3.409, 7.758, 6.196], [8.639, 8.682, 7.803], [7.573, 3.063, 12.887], [4.869, 7.239, 5.687], [3.647, 8.727, 10.961], [10.0, 7.893, 5.573], [8.78, 8.806, 6.155], [1.889, 0.299, 10.421], [7.026, 10.352, 9.01], [6.554, 5.646, 11.355], [2.044, 4.66, 10.877], [6.238, 9.95, 16.768], [3.684, 4.704, 10.909], [5.224, 0.85, 7.027], [3.758, 9.966, 8.712], [8.804, 2.207, 13.367], [4.917, 5.808, 9.052], [0.204, 5.249, 5.218], [0.657, 6.54, 7.456], [2.724, 9.47, 9.888], [5.748, 2.313, 6.506], [9.278, 0.744, 10.385], [2.016, 6.354, 15.511], [0.838, 2.243, 20.152], [7.853, 2.436, 23.777], [5.646, 0.768, 18.891], [7.308, 9.752, 18.66], [4.555, 4.407, 19.681], [4.601, 7.704, 19.671], [8.956, 6.715, 18.616], [5.228, 2.346, 16.317], [2.603, 5.94, 23.77], [0.023, 7.815, 19.559], [10.295, 2.439, 23.72], [3.513, 2.78, 19.779], [7.855, 5.934, 23.772], [2.596, 9.44, 23.774], [10.248, 7.691, 21.763], [9.0, 7.688, 23.349], [6.127, 2.244, 13.211], [6.413, 9.436, 22.249], [0.017, 0.937, 17.608], [9.0, 0.685, 23.352], [6.271, 5.932, 20.109], [7.526, 4.182, 21.96], [9.371, 3.897, 18.752], [6.256, 8.935, 20.083], [3.747, 0.687, 23.35], [4.999, 0.686, 21.765], [7.528, 0.683, 21.964], [9.985, 3.376, 16.589], [4.999, 7.685, 21.763], [3.747, 7.688, 23.347], [3.749, 4.188, 23.351], [10.14, 0.589, 19.521], [0.963, 9.571, 20.088], [0.807, 5.982, 20.159], [1.163, 5.94, 22.244], [6.688, 2.107, 17.712], [7.162, 7.787, 15.213], [6.413, 5.934, 22.248], [7.527, 7.687, 21.962], [4.999, 4.186, 21.767], [10.25, 0.687, 21.764], [4.427, 4.664, 17.625], [10.296, 5.94, 23.717], [2.806, 5.491, 13.915], [3.172, 0.977, 17.696], [8.178, 2.581, 16.521], [2.277, 7.691, 21.955], [2.278, 0.69, 21.958], [9.046, 9.305, 19.68], [6.412, 2.433, 22.25], [7.758, 5.157, 19.015], [1.16, 9.44, 22.244], [6.472, 3.508, 19.114], [3.809, 0.758, 19.556], [10.291, 9.44, 23.719], [1.164, 2.439, 22.246], [2.602, 2.44, 23.775], [10.348, 7.915, 15.68], [8.135, 10.248, 14.802], [3.467, 3.767, 14.601], [1.299, 3.801, 17.654], [5.038, 9.436, 23.717], [9.0, 4.184, 23.347], [5.044, 2.436, 23.723], [5.046, 5.94, 23.723], [7.848, 9.436, 23.782], [2.278, 4.189, 21.96], [3.54, 6.029, 19.951], [0.683, 4.102, 19.494], [10.25, 4.185, 21.761], [8.689, 7.004, 16.501], [7.026, 10.43, 11.809], [8.488, 8.883, 17.228], [5.232, 5.623, 15.36], [7.172, 4.369, 13.822], [2.857, 1.101, 14.921], [6.377, 6.374, 13.605], [3.919, 10.18, 16.136], [3.535, 9.294, 19.581], [5.295, 0.49, 12.632], [9.51, 5.201, 16.132], [2.919, 2.808, 16.557], [5.457, 3.489, 14.717], [9.887, 10.076, 16.086], [4.809, 6.923, 10.927], [8.153, 1.058, 18.865], [1.718, 3.062, 10.678], [0.327, 0.159, 14.321], [6.951, 5.672, 17.266], [9.314, 0.317, 12.664], [0.864, 2.625, 15.253]]}, "structure_after_r2SCAN": {"cell_angstrom": [10.5, 10.5, 29.0], "elements": "Si Si O O O O Si Si O Si Si Si O O Si O O O O O Si Si Si O Si Si O O Si Si O Si O O O O O Si Si O O O O O O O O O O O Si O Si O O O Si O O O Si O O O O O O O O Si Si O O O O O Hf Hf Hf O O O Hf O O O O O Hf O Hf O Hf O O O O Hf O O Hf O Hf Hf Hf O O Hf Hf O Hf O O O O O Hf O O O O O Hf Hf Hf O Hf O Hf O O O O O O Hf O O O O O Hf O Hf O O O O O Lu Lu O Sc O Lu Sc Lu Lu O O O O Lu O", "tags": "11101110100010000010101010011111000100001110011001001010010111100110010111211111121212222121212112221222111211222212111221212112221111222222112111111111111111111111", "positions_angstrom": [[2.145, 1.58, 11.267], [8.373, 0.735, 9.135], [1.712, 5.726, 9.647], [2.651, 1.291, 7.214], [3.677, 1.382, 11.704], [8.832, 8.591, 12.301], [4.963, 5.455, 16.758], [8.625, 1.405, 6.104], [7.774, 3.369, 11.277], [2.862, 2.906, 7.144], [1.826, 6.92, 8.497], [10.411, 3.842, 6.055], [5.25, 9.635, 14.327], [6.499, 3.457, 7.378], [7.624, 4.631, 7.422], [4.256, 3.054, 6.223], [7.015, 5.874, 6.598], [8.949, 10.359, 5.682], [4.638, 6.864, 17.488], [7.37, 8.236, 5.556], [1.017, 7.15, 16.129], [3.783, 0.12, 7.251], [4.385, 4.338, 9.452], [3.461, 9.398, 6.22], [7.382, 8.681, 11.697], [7.291, 8.768, 8.762], [8.755, 1.414, 7.748], [0.614, 6.945, 17.686], [1.23, 1.099, 14.145], [6.964, 4.425, 10.325], [1.779, 8.563, 15.923], [6.632, 9.217, 15.153], [2.096, 7.242, 5.351], [6.136, 8.044, 7.872], [7.091, 1.838, 5.618], [4.107, 6.308, 12.893], [9.135, 4.276, 6.967], [0.604, 6.722, 5.838], [6.324, 7.329, 6.409], [3.176, 3.6, 8.603], [1.165, 1.495, 12.577], [6.109, 7.944, 12.34], [5.705, 3.464, 9.814], [7.843, 4.937, 8.985], [9.776, 2.42, 5.473], [7.355, 8.057, 10.163], [1.721, 8.339, 9.308], [1.421, 3.504, 6.638], [3.222, 7.095, 7.674], [1.519, 5.063, 12.3], [3.409, 7.758, 6.196], [8.639, 8.682, 7.803], [7.442, 2.902, 12.82], [4.869, 7.239, 5.687], [3.746, 8.924, 11.035], [10.0, 7.893, 5.573], [8.78, 8.806, 6.155], [1.804, 0.277, 10.321], [7.026, 10.352, 9.01], [6.456, 5.59, 11.323], [1.988, 4.591, 10.833], [6.122, 9.756, 16.668], [3.632, 4.613, 10.903], [5.224, 0.85, 7.027], [3.758, 9.966, 8.712], [8.691, 2.112, 13.378], [4.862, 5.793, 9.052], [0.204, 5.249, 5.218], [0.657, 6.54, 7.456], [2.741, 9.503, 9.903], [5.748, 2.313, 6.506], [9.247, 0.759, 10.389], [1.83, 5.958, 15.41], [0.53, 1.588, 19.999], [7.498, 1.758, 23.613], [5.467, 0.279, 18.918], [7.085, 9.216, 18.605], [4.31, 3.827, 19.46], [4.266, 7.163, 19.508], [8.525, 6.191, 18.472], [5.042, 1.963, 16.084], [2.248, 5.262, 23.606], [-0.358, 7.167, 19.426], [9.939, 1.761, 23.556], [3.15, 2.256, 19.523], [7.5, 5.256, 23.608], [2.241, 8.762, 23.61], [9.893, 7.013, 21.599], [8.644, 7.01, 23.185], [6.035, 1.991, 13.034], [6.057, 8.758, 22.085], [-0.087, 0.238, 17.505], [8.645, 0.007, 23.188], [6.01, 5.232, 19.916], [7.17, 3.504, 21.796], [9.196, 3.413, 18.569], [5.927, 8.32, 19.929], [3.391, 0.009, 23.186], [4.644, 0.008, 21.601], [7.173, 0.005, 21.8], [9.773, 3.013, 16.436], [4.644, 7.007, 21.599], [3.392, 7.01, 23.183], [3.394, 3.51, 23.187], [9.893, -0.048, 19.365], [0.648, 8.862, 19.94], [0.486, 5.354, 19.999], [0.808, 5.262, 22.08], [6.459, 1.417, 17.402], [6.875, 7.532, 15.14], [6.058, 5.256, 22.084], [7.172, 7.009, 21.798], [4.644, 3.508, 21.602], [9.895, 0.009, 21.6], [4.104, 4.216, 17.393], [9.94, 5.262, 23.553], [2.765, 5.237, 13.847], [3.104, 0.484, 17.466], [7.986, 2.164, 16.445], [1.922, 7.013, 21.791], [1.923, 0.012, 21.794], [8.712, 8.697, 19.642], [6.057, 1.755, 22.086], [7.447, 4.497, 18.7], [0.805, 8.762, 22.08], [6.143, 2.912, 18.74], [3.595, 0.227, 19.379], [9.936, 8.762, 23.555], [0.808, 1.761, 22.082], [2.246, 1.762, 23.611], [10.021, 7.376, 15.431], [7.98, 9.962, 14.707], [3.284, 3.408, 14.396], [1.101, 3.294, 17.513], [4.682, 8.758, 23.553], [8.645, 3.506, 23.183], [4.688, 1.758, 23.559], [4.69, 5.262, 23.559], [7.493, 8.758, 23.618], [1.922, 3.511, 21.796], [3.271, 5.43, 19.741], [0.516, 3.47, 19.356], [9.894, 3.507, 21.597], [8.375, 6.594, 16.407], [6.951, 10.272, 11.758], [8.313, 8.455, 17.124], [4.83, 5.337, 15.148], [6.935, 4.167, 13.756], [2.688, 0.689, 14.734], [6.158, 6.171, 13.521], [3.566, 9.669, 15.902], [3.235, 8.776, 19.369], [5.107, 0.199, 12.456], [9.244, 4.797, 16.031], [2.782, 2.404, 16.41], [5.259, 3.144, 14.541], [9.812, 9.543, 15.896], [4.708, 6.926, 10.895], [7.973, 0.497, 18.718], [1.638, 3.005, 10.602], [0.16, -0.104, 14.157], [6.61, 5.204, 16.995], [9.149, 0.207, 12.607], [0.747, 2.28, 15.17]]}, "run_times": ["melt and quench of 2 cells with the learned potential PET-MAD, 64 runs (164 atoms): 2,024 to 5,140 s each on 4 vCPUs (AMD EPYC, Intel Xeon).", "r²SCAN relaxation, 128 runs (164 atoms): 130 to 1,020 s each on 16 vCPUs (AMD EPYC, Intel Xeon).", "HSE06 single point, 4 runs (164 atoms): 425 to 596 s each on 16 vCPUs (AMD EPYC)."]}